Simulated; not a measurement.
{"formula": "PtAlTeO6", "space_group": "P4_2nm", "property": "magnetic ground state among collinear orders", "method": {"name": "r²SCAN", "program": "dft", "known_error": "On oxides and halides that come out as metals without a U in our tests, it told rightly whether a magnet has a net moment or is an antiferromagnet in 25 of 44, and gave moments to 32 of 38 that have no magnetic order. Its competing phases and elements may have used any of our builds. Put on one zero, their energies agreed within 0.13 meV per atom in nine of ten, but about one magnetic run in fifty ended in another state."}, "notes": ["The values leave out spin–orbit coupling."], "structure": {"cell": {"a": 4.611, "c": 9.218}, "sites": [["Pt", "2a", 0, 0, 0], ["Al", "2a", 0, 0, 0.3334], ["Te", "2a", 0, 0, 0.6658], ["O", "4c", 0.187, 0.187, 0.1752], ["O", "4c", 0.1897, 0.1897, 0.4941], ["O", "4c", 0.2007, 0.2007, 0.8336]], "relaxed_in": "r²SCAN", "starting_structure": "a calculated one from the Alexandria database"}, "values": {"magnetic_order": "none", "kind_of_order_is_decided_in_this_method": true, "net_moment_μB_per_formula_unit": 0.0}, "ground_state": {"method": "r²SCAN", "program": "dft", "energy_above_hull_meV_per_atom": 127}, "notes_on_the_results": {"notes": ["No lower state came from starting with parallel or opposed spins."]}}